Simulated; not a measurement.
{"formula": "Sc4FePt", "space_group": "C2/c", "property": "Bader charges", "method": {"name": "r²SCAN, with Bader's analysis of the density", "program": "our DFT code", "known_error": "In our tests on over 100 crystals, our DFT code's and VASP's mean charges of an element differed by 0.01 e in the median, and by about 0.3 e at most, in perchlorates, where our DFT code's match a calculation with all the electrons."}, "notes": ["A Bader charge is not an oxidation state: in a salt it's usually smaller, and in an alloy it also counts how the atoms share the space.", "Our own script averages the atoms' charges, and gives any maximum of the density on a bond between two like atoms of a non-metal or metalloid to those atoms.", "Electrons between the atoms, as in an electride, count as an atom's unless the density has a maximum there.", "The values leave out spin–orbit coupling.", "The remaining notes are on the crystal's structure and ground state.", "r²SCAN puts the magnetic metals Cr, Fe and Co too low in energy beside many of their compounds, so one that has been made can seem unstable, most of all where that element is among its competing phases.", "r²SCAN can give a metal moments that are too large, or that the real one lacks, and can choose the wrong order."], "structure": {"cell": {"a": 8.224, "b": 12.221, "c": 5.585, "beta": 119.92}, "sites": [["Sc", "8f", 0.1249, 0.1755, 0.0944], ["Sc", "8f", 0.2024, 0.4357, 0.2895], ["Fe", "4e", 0, 1.0011, 0.25], ["Pt", "4e", 0, 0.638, 0.25]], "relaxed_in": "r²SCAN", "starting_structure": "a calculated one from the Alexandria database"}, "values": {"mean_charges_e": {"Sc": 1.31, "Fe": -2.25, "Pt": -3.01}, "mean_basin_volumes_Å3": {"Sc": 13.9, "Fe": 26.6, "Pt": 39.4}}, "ground_state": {"method": "r²SCAN", "program": "our DFT code", "energy_above_hull_meV_per_atom": 107, "magnetic_order": "antiferromagnetic"}, "run_times": {"this_property": ["Our DFT code, r²SCAN single point with Bader charges (24 atoms, 180 k-points, spin-polarised): 4.5 min on 16 vCPUs (AMD EPYC)."]}}